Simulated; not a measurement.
{"formula": "Mn2GaCr3S8", "space_group": "R-3m", "property": "band gap", "method": {"name": "HSE06, without phonons or spin–orbit coupling", "program": "dft", "known_error": "In our tests on 44 magnetic insulators of 3d metals, HSE06 missed the measured gap, mostly an edge of absorption, by 0.7 eV on average, and was usually too wide."}, "notes": ["Whether the gap is direct is judged in the zone of the magnetic cell, which is twice as large as the crystal's primitive cell and folds its bands.", "HSE06 can open a false gap in a magnetic chalcogenide, pnictide or intermetallic compound of V, Cr, Fe, Co or Ni that is really a metal, or make a real gap far too wide: in one of our tests three times the measured one.", "The remaining notes are on the crystal's structure and ground state.", "r²SCAN can choose the wrong magnetic order, or give one to a crystal that really has none."], "values": {"band_gap_eV": 1.8, "gap_type": "direct", "least_direct_gap_eV": 1.8}, "structure": {"cell": {"a": 7.166, "c": 17.578}, "sites": [["Mn", "6c", 0, 0, 0.3752], ["Ga", "3a", 0, 0, 0], ["Cr", "9d", 0.5, 0, 0.5], ["S", "6c", 0, 0, 0.2384], ["S", "18h", 0.1532, 0.8468, 0.088]], "relaxed_in": "r²SCAN", "starting_structure": "a calculated one from the Materials Project"}, "ground_state": {"method": "r²SCAN", "program": "dft", "energy_above_hull_meV_per_atom": 22, "band_gap_eV": 1.11, "magnetic_order": "antiferromagnetic"}, "run_times": {"this_property": ["HSE06 single point with band energies (28 atoms, 16 k-points, bands at 3 k-points, spin-polarised): 77 s on 16 vCPUs (AMD EPYC)."]}}